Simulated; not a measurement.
{"formula": "AmZn5", "space_group": "P6/mmm", "property": "electric field gradients and quadrupole couplings", "method": {"name": "r²SCAN", "program": "dft", "known_error": "In our tests on 74 crystals, none a known magnet or with a U, 83 quadrupole couplings lay typically 10% from the measured ones, but small ones can be far off, and in four salts with nearly degenerate d orbitals Fe's Mössbauer splittings were mostly 1.6 to 3 times too large."}, "notes": ["The gradients are for atoms at rest. Vzz is the tensor's principal value of largest size. A coupling is the size of eQVzz/h, for the isotope's tabulated quadrupole moment Q (Stone, IAEA, INDC(NDS)-0833, 2021). A site's number counts its element's sites in the structure's order.", "Spin–orbit coupling is left out, which can move the gradients at and beside Am. In our tests it moved some heavy elements' by next to nothing, and Bi's in Bi₂Se₃ by over half.", "The remaining notes are on the crystal's structure and ground state.", "Nearly all the compounds of Am from which the hull is built are copies of like elements' compounds, so a missing competing phase is likelier than usual.", "A partly filled 5f shell has several states in r²SCAN, and a calculation can end in one that is up to 0.1 eV per atom above the lowest, with another gap and another ranking of the magnetic orders. In our tests, r²SCAN's volumes for metals with moments on americium ran from 4 to 15% too large. In our tests against measurement, r²SCAN bound trivalent americium too weakly, by about 0.8 eV for each Am atom, and tetravalent by 0.4. So it can make americium divalent where it really isn't.", "The ground state's moments on americium are the spins alone, without the orbital moments that spin–orbit coupling brings. In trivalent americium, the usual kind, the orbital moment cancels the spin, so americium may really have no moment.", "DFT can miss strong correlation in the 5f bands of americium, so the real states at the Fermi level may be quite different.", "r²SCAN can give a metal moments that are too large, or that the real one lacks, and can choose the wrong order."], "caution": "The crystal's structure or ground state is in some doubt; see the notes after the results.", "structure": {"cell": {"a": 5.334, "c": 4.204}, "sites": [["Am", "1a", 0, 0, 0], ["Zn", "2c", "1/3", "2/3", 0], ["Zn", "3g", 0.5, 0, 0.5]], "relaxed_in": "r²SCAN", "starting_structure": "a guess, made by putting other elements into another crystal's structure, with its cell estimated from like compounds, by learned potentials and a fit to DFT's volumes"}, "values": {"sites": {"Am": {"Vzz_1e21_V_per_m2": null}, "Zn1": {"Vzz_1e21_V_per_m2": -3.59, "asymmetry": 0.04, "Vzz_axis": "along c", "isotope": "67Zn", "quadrupole_coupling_size_MHz": 10.6, "highest_NQR_line_MHz": 3.18}, "Zn2": {"Vzz_1e21_V_per_m2": 1.53, "asymmetry": 0.67, "isotope": "67Zn", "quadrupole_coupling_size_MHz": 4.5, "highest_NQR_line_MHz": 1.26}}}, "ground_state": {"method": "r²SCAN", "program": "dft", "energy_above_hull_meV_per_atom": 0, "magnetic_order": "antiferromagnetic"}, "notes_on_the_results": {"notes": ["In 10²¹ V/m², Vzz comes out as +2.71 (asymmetry 0.03) at Am. That isn't given as a value, since the f shell may be partly filled, and this calculation can't be relied on for which of its orbitals are filled.", "The gradients are those of the magnetic state, whose order, uneven filling of the orbitals or slight distortion can give a site a gradient or an asymmetry that the structure's symmetry forbids. Where it makes a site's atoms differ, the largest is given. Vzz runs from −1.13 to +1.53 at Zn2. An NQR line leaves out the hyperfine field of that order, which would split it.", "The remaining notes are on the crystal's structure and ground state.", "A non-collinear magnetic order, of which none was calculated, is likely to be lower.", "In its magnetic order, a distortion strains the crystal by up to 0.5% and shifts atoms by up to 0.02 Å, which is averaged out in the structure that is given.", "Spin–orbit coupling takes the ground state's density of states at the Fermi level from 0.41 to 0.55 per eV per atom."]}, "run_times": {"this_property": ["r²SCAN single point with electric field gradients, 2 runs (12 atoms, spin-polarised): 13 s (500 k-points) and 23 s (1,008 k-points) on 16 vCPUs (AMD EPYC)."]}}